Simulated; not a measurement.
{"formula": "Ca2FeTeO6", "space_group": "P-1", "property": "magnetic ground state among collinear orders", "method": {"name": "r²SCAN+U (U = 2.5 eV on Fe)", "program": "dft", "known_error": "On oxides and halides with a U in our tests, it told rightly whether a magnet has a net moment or is an antiferromagnet in 158 of 184, missed measured ordered moments by 0.3 μB on average, and gave an order to 10 of 11 that really have none. Its competing phases and elements may have used one too. Put on one zero, their energies agreed within 0.13 meV per atom in nine of ten, but about one magnetic run in fifty ended in another state."}, "notes": ["The moments are spins alone, and a site's is that within a sphere whose radius is about 0.4 of its atom's shortest bond.", "The values with spin–orbit coupling rest on a further run, with no atom moved and the spins started along c. All the others leave it out.", "In our tests on oxides, the gap in r²SCAN with a U missed measured ones by 0.5 eV on average, and was about as often too wide as too narrow."], "caution": "Some of these results are doubtful; see the notes after them.", "structure": {"cell": {"a": 5.531, "b": 5.502, "c": 5.529, "alpha": 118.97, "beta": 91.73, "gamma": 118.85}, "sites": [["Ca", "2i", 0.2704, 0.5022, 0.7416], ["Fe", "1a", 0, 0, 0], ["Te", "1f", 0.5, 0, 0.5], ["O", "2i", 0.1653, 0.538, 0.2834], ["O", "2i", 0.309, 0.1098, 0.3111], ["O", "2i", 0.3334, 0.1224, 0.8023]], "relaxed_in": "r²SCAN+U (U = 2.5 eV on Fe)", "starting_structure": "a calculated one from the Alexandria database"}, "values": {"magnetic_order": "antiferromagnetic", "kind_of_order_is_decided_in_this_method": true, "net_moment_μB_per_formula_unit": 0.0, "site_moments_μB": {"Fe": [3.4, -3.4]}, "with_spin_orbit": {"sizes_of_spin_moments_μB": {"Fe": 3.4}}, "without_it_on_the_same_k_points": {"sizes_of_spin_moments_μB": {"Fe": 3.4}}, "list_of_orders": [{"order": "the ground state's order (spins opposed in all of the Fe–Fe pairs at 5.50 Å, all at 5.54 Å and none at 5.61 Å)", "energy_meV_per_magnetic_atom": -12.8}, {"order": "spins opposed in none of the Fe–Fe pairs at 5.50 Å, 2/3 at 5.54 Å and half at 5.61 Å", "energy_meV_per_magnetic_atom": -7.4}, {"order": "spins opposed in none of the Fe–Fe pairs at 5.50 Å, 2/3 at 5.54 Å and all at 5.61 Å", "energy_meV_per_magnetic_atom": -7.2}, {"order": "spins opposed in all of the Fe–Fe pairs at 5.50 Å, 1/3 at 5.54 Å and half at 5.61 Å", "energy_meV_per_magnetic_atom": -6.4}, {"order": "parallel spins", "energy_meV_per_magnetic_atom": 0}]}, "ground_state": {"method": "r²SCAN+U", "program": "dft", "energy_above_hull_meV_per_atom": 56}, "notes_on_the_results": {"notes": ["By their coarse meshes of k-points, the list's energies can be several meV off.", "Spins are opposed in all of the Fe–Fe pairs at 5.50 Å and in all at 5.54 Å. The spins form alternating (1 −1 1) layers, 3.9 Å apart.", "This is the lowest state found from nine collinear starts. The list's distances and energies, per Fe, are from rougher runs with fewer k-points, on the structure relaxed from parallel spins. With the full k-points, and relaxed only where that promised a gain, this state lies 12.7 meV per Fe below parallel spins. Relaxing this order promised next to no gain, so its structure is the one to which the parallel start relaxed. The list leaves out further states, from −5.9 up.", "The electrons with a U may settle in several states, and this is the lowest that a search found in this cell."]}}